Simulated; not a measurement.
{"formula": "Sc5PtAu2", "space_group": "Pbam", "property": "optical response and colour of a metal", "method": {"name": "r²SCAN", "program": "dft", "known_error": "In our tests on 21 metals, its reflectance near 633 nm missed the measured one by 4 percentage points in the median, but by 19 to 28 in copper, TiN and AuAl₂, and in an earlier test by 38 in VN."}, "notes": ["The spectrum is that of independent particles, without local fields or spin–orbit coupling. The free electrons' damping isn't calculated, but taken as 0.1 eV. The transitions between bands are smeared by 0.1 eV, and their lifetimes, which would smooth peaks and dips, are left out.", "A reflectance is a flat surface's at normal incidence, and the colour is that of its mirror reflection in daylight. They and ε are means over polarisations. The film is free-standing and has that mean ε, and the sunlight is AM1.5G. The sphere is far smaller than the wavelength, and a value for a range is a mean over photon energy.", "r²SCAN puts the filled d bands of Au too high, so any transitions from them begin too low, in a true metal by some tenths of an eV.", "The lowest plasmon is taken as the first energy at which ε₁ rises through zero with an ε₂ under 2, or under 5 if that zero is sharp. The strongest peak of energy loss can lie far higher. Over 8 eV ε₁ often grazes zero, so the plasmon can be many eV wide, and another zero could have counted. Its energy hasn't been tested against measurement."], "structure": {"cell": {"a": 6.385, "b": 11.051, "c": 4.645}, "sites": [["Sc", "2a", 0, 0, 0], ["Sc", "4g", 0.1533, 0.2839, 0], ["Sc", "4h", 0.1711, 0.597, 0.5], ["Pt", "2c", 0, 0.5, 0], ["Au", "4h", 0.0823, 0.8477, 0.5]], "relaxed_in": "r²SCAN", "starting_structure": "a calculated one from the Alexandria database"}, "values": {"unscreened_plasma_energy_of_free_electrons_eV": 2.18, "least_unscreened_plasma_energy_over_polarisations_eV": 1.37, "polarisation_of_plasmon_and_onset": "along c", "lowest_plasmon_eV": 12.47, "interband_onset_eV": null, "reflectance_percent": {"450 nm": 41, "550 nm": 46, "633 nm": 51, "650 nm": 51}, "permittivity_at_633_nm": {"ε1": -1.3, "ε2": 16}, "interband_ε2": {"0.5 eV": 54, "0.75 eV": 43, "1 eV": 31, "1.25 eV": 26, "1.5 eV": 24, "2 eV": 15, "3 eV": 10, "5 eV": 7.9}, "plasmonic_quality_−ε1/ε2_at_633_nm": 0.08, "colour_CIELAB": {"L*": 74, "a*": 3, "b*": 6, "C*": 7}, "sunlight_absorbed_by_an_opaque_piece_percent": 47, "daylight_through_a_10_nm_film_percent": 33, "width_of_hyperbolic_range_eV": 0.0, "absorption_of_a_small_sphere_in_water_um2_per_um3": {"400 to 700 nm": 19, "700 to 1350 nm": 6.1}, "mean_interband_ε2_from_800_to_2500_nm": 34}, "ground_state": {"method": "r²SCAN", "program": "dft", "energy_above_hull_meV_per_atom": 32, "magnetic_order": "none"}, "notes_on_the_results": {"notes": ["The free electrons' plasma energy is 2.18 eV (1.4 along a, 2.2 along b and 2.8 along c). The plasmon is given for light polarised along c, where the crystal conducts best. That polarisation's ε₁ first rises through zero at 1.97 eV, but with an ε₂ of 11 that is too damped to count as a plasmon. The lowest zero that is sharp, or has little loss, is the plasmon at 12.47 eV.", "Up to 8 eV, the mean ε₂ of the transitions between bands has a local peak of 8.8 at 5.9 eV. For light polarised along c, the ε₂ of the transitions between bands is already over 1 at 0.3 eV, the lowest energy that is looked at, so no onset is given. A clear window, in which it stays under 1 just above the plasmon, is looked for only where the plasmon lies under 5 eV.", "At 633 nm, by axis, ε is 0.67 + 19i along a, −4.6 + 17i along b and −0.07 + 11i along c. Depending on the polarisation, it reflects 52% along a, 57% along b and 44% along c, a contrast of 14 points by the unrounded values.", "The absorption of a small sphere of it in water has no strong, clear peak between 0.5 and 5 eV, but rises to 49 μm² per μm³ by 5 eV. The sphere's plasmon needs ε₁ near −3.5 and a small ε₂.", "From 1.77 eV to 3.86 eV, ε₁ is negative for one polarisation and positive for another, and that is the widest of several such stretches. But to count as hyperbolic it has to be larger in size than ε₂ in both, and no such range is 0.05 eV wide. Within that stretch it comes nearest at 3.52 eV, where ε is 0.84 + 9.5i along a, −1.9 + 8.9i along b and 2.6 + 8.1i along c."]}, "run_times": {"this_property": ["r²SCAN single point with independent-particle optics (16 atoms, 180 k-points, 90-point k-mesh for the optics, 266 bands, k·p interpolation between the k-points): 7.6 min on 4 vCPUs (Intel Xeon)."]}}